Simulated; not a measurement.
{"step": "SiHCl3* → SiHCl2* + Cl*", "covered_by": "Cl*, 10 in the cell, or 9.0 a nm²", "face": "CoSi₂(111)", "about": "Part of a network of reactions for the thermal atomic layer deposition of CoSi2 on itself. The slab was cut from the crystal at rev-vdW-DF2's lattice (a = 5.349 Å), and is 10.7 Å thick, with its lowest 50% of atoms held and Si outermost. In rev-vdW-DF2 it had the lowest surface energy of 18 endings of 9 low-index faces that aren't polar, each in its smallest cell, at chemical potentials midway between those of the film's equilibria with its two neighbouring solids. In rev-vdW-DF2's tests of this slab with Cl, CO and an adatom, a finer k-mesh than the energies' moved an energy of adsorption by up to 0.02 eV (1.6%), a wider cell (where the site was the same) by 0.01 eV (1.2%), and more held layers by 0.09 eV (7.5%), where the percentages are of those energies' mean size.", "method": "Plane-wave PAW DFT in our DFT code. rev-vdW-DF2 made the structures and vibrations, from starts that learned potentials proposed, and r²SCAN+rVV10, optB88-vdW and RPBE are single points on those structures. optB88-vdW is close kin to rev-vdW-DF2, so their agreement shows little. RPBE has no dispersion, so it binds large fragments too weakly, to the slab and to each other. A star marks what is adsorbed. Energies are electronic, with no zero-point energy unless they say so. PET-MAD ran with D3 dispersion. The slab is Co36Si72, with its lowest 54 atoms held, in a cell of 1.12 nm² by 30 Å, with a dipole correction. Its k-mesh is 2×2 shifted for structures and 3×3 shifted for energies, which are extrapolated from a Gaussian smearing of 0.2 eV. Each energy had a search for lower electronic states. rev-vdW-DF2's also tested for a magnet, and the other methods have spin only where it found one. In a bond or a structure the slab's atoms are marked (s) and the layer's (l), and z is from the slab's highest atom under the layer alone. Atoms count as bonded within 1.22 times the sum of their covalent radii plus 0.1 Å, and hollows of different stacking aren't told apart. Wavenumbers are with the slab held still, so by the reduced mass the stretch of a bond to one of its atoms is too low, by up to about half where that atom is much the lighter. The layer is held still too, so the stretch of a heavy atom's bond to one of its light atoms can be several times too low. The layer's copies are spectators, and whatever the equation names is added to them. Every structure has that same count, which stay whole on the slab but are arranged anew, and its energy is taken against the layer alone, as its own search arranged it, which needn't be the lowest way. What is added can squeeze the spectators into the rest of a small cell, which can cost more than on a wide face at this coverage. Only a metal atom that is added, bare or in a complex, may bond to spectators, and not if one of its ligands is their like. Any other bond to one counts as another species, and so as another step. Whether such a layer would form, or last at a process's temperature, isn't tested here. Each reactant and product is at its lowest found, in a cell of its own with the whole layer. But SiHCl3* was sought by landing the free molecule, so a lower form may lie behind a barrier. A path may pass through such a form, and the values still count from the given one.", "the_layer_alone_in_rev-vdW-DF2": {"copies_by_their_bonds": {"Cl to 1 Si": 9, "Cl to 1 Co and 1 Si": 1}, "it_rebuilds_the_face": "It moves atoms of the slab by up to about 1.5 Å."}, "search": "The learned potential PET-MAD began 18 scans and 40 guesses with the bonds half made, tried tops in 112 further arrangements of the spectators, and refined the lowest. DFT tried 1 of its lowest paths, and a lower one may exist. Moves between sites, of the spectators too, are taken to be faster than the step.", "known_errors": ["Against 15 barriers of small molecules on Ru, Rh, Ir and NiAl, derived from measurements (three are those of functionals that match molecular beams, one of them RPBE), the mean absolute error was 0.41 eV (46% of the mean size) in rev-vdW-DF2, 0.50 (55%) in r²SCAN+rVV10, 0.35 (39%) in optB88-vdW and 0.16 (18%) in RPBE. On average rev-vdW-DF2 put the 7 from the gas 0.56 eV (77%) too low, the 5 splittings on the surface 0.29 eV (31%) too low and the 3 recombinations 0.28 eV (22%) too high. In rev-vdW-DF2, 29 differences between them of over 0.2 eV (0.87 on average) were 58% off, and 86% had the right sign. So rev-vdW-DF2 missed our pass mark (0.2 eV and 25%, with differences under 50% off and 85% right in sign). RPBE met it. Trends between faces are barely tested. No measured case had a halogen, a precursor or a large ligand, or was on Mo or a silicide.", "That check is of clean faces. Among spectators only two values were checked, water's binding among O on Ru and CO's barrier to burning among O on Rh (with 0.44 of a layer, against the measured 0.5), and the mean absolute error was 0.18 eV (20% of the mean size) in rev-vdW-DF2, 0.33 (37%) in r²SCAN+rVV10, 0.18 (21%) in optB88-vdW and 0.27 (30%) in RPBE. These are too few for a pass.", "A lower arrangement may exist. A fragment that is no step's reactant has seldom had such a start.", "Of 161 random states and tops on covered faces, a search twice as long from another seed found one lower by over 0.1 eV for 29 (18%), by 1.12 eV at most, and only a higher one for 25. It found one for 1 of the 2 that had none.", "In 14 random cases with no spin in the narrower cells, VASP's r²SCAN+rVV10 gave the saddles' heights over their two ends within 0.008 eV of this program's on average (1.0% of their mean size), and 0.04 eV at worst."], "outcome": "The top is a saddle that was converged on DFT's forces, with a negative curvature along its mode. DFT relaxations from its two sides gave the structures before and after it. Those could stop at 0.05 eV/Å, so either may be a shelf and no true minimum. The saddle's mode hardly changes the reacting Si–Cl distance, so it's mainly another motion, such as a turn, a slide or an approach to the slab.", "top_above_the_reactants_eV": {"clean": {"rev-vdW-DF2": 1.02, "r²SCAN+rVV10": 1.0, "optB88-vdW": 1.11, "RPBE": 1.32}}, "top_above_the_free_molecule_eV": {"clean": {"rev-vdW-DF2": 0.63, "r²SCAN+rVV10": 0.59, "optB88-vdW": 0.61, "RPBE": 1.54}}, "top_above_the_products_eV": {"clean": {"rev-vdW-DF2": 1.79, "r²SCAN+rVV10": 1.96, "optB88-vdW": 1.72}}, "reaction_energy_eV": {"clean": {"rev-vdW-DF2": -0.77, "r²SCAN+rVV10": -0.96, "optB88-vdW": -0.62, "RPBE": -0.36}}, "rates": {"about": "By transition-state theory, at kT/h over the highest in free energy of the top and the two sides, with no tunnelling, diffusion or count of equivalent paths. Where two fragments meet, a constant is per site, and is to be multiplied by both coverages. The adsorbate's atoms vibrate harmonically on a rigid slab, with imaginary modes and those under 50 cm⁻¹ raised to that, which understates the entropy of what is loosely bound. They leave out the layer's own vibrations and the entropy of its arrangements.", "°C": [200, 300, 400]}, "in_rev-vdW-DF2": {"apart": {"SiHCl3*": "it lies clear of the slab", "Cl*": "Cl to 1 Si", "SiHCl2*": "Si to 1 Co"}, "along_the_path": {"before": {"eV_against_the_top_on_the_structures_mesh": -2.7, "parting_Si2–Cl5_Å": 2.05, "bonded": "it lies clear of the slab"}, "top": {"eV_against_the_top_on_the_structures_mesh": 0.0, "parting_Si2–Cl5_Å": 2.89, "bonded": "Cl to 1 Co and 1 Si"}, "after": {"eV_against_the_top_on_the_structures_mesh": -0.48, "parting_Si2–Cl5_Å": 3.11, "bonded": "Si to 1 Si; Cl to 1 Co and 1 Si"}}, "at_the_top": {"bonds_to_the_slab_Å": {"Cl5–Si(s)": [2.25], "Cl5–Co(s)": [2.34]}, "own_bonds_Å": {"Cl1–Si2": 2.07, "Si2–H3": 1.5, "Si2–Cl4": 2.08}, "bader_charge_e": -0.51, "bader_charges_e": {"Cl1": -0.71, "Si2": 2.06, "H3": -0.58, "Cl4": -0.71, "Cl5": -0.58}, "work_function_eV": {"the_layer_alone": 5.88, "with_it": 5.5}, "moment_of_the_cell_μB": 0.79, "wavenumbers_cm-1": "23 49 54 68 87 127 133 176 215 247 436 521 622 719 2086", "to_the_nearest_spectators_Å": ["Cl5–Cl(l) 3.00", "Cl5–Cl(l) 3.06", "Si2–Cl(l) 3.08"], "structure_Å": "Cl1 0.00 0.00 3.95; Si2 1.38 1.06 2.82; H3 1.22 2.49 3.25; Cl4 3.26 0.46 3.46; Cl5 1.64 -1.27 1.13; Co(s) 2.09 -0.45 -1.01; Si(s) 0.16 -1.59 -0.54; Cl(l) -1.37 -1.21 1.02; Cl(l) 4.34 -2.70 1.07; Cl(l) 3.12 2.89 1.07"}}, "notes": ["The top's structure and vibrations were found without spin. Its single point has spin, which lowers it by 0.04 eV in rev-vdW-DF2.", "In RPBE the reactant lies above the free molecule at this structure, so barriers and rates from that state mean little there."], "doubts": ["Some of these results are doubtful; see the notes after them."], "notes_on_the_results": {"doubts": ["SiHCl3*, with the layer, moves an atom of the slab by about 1.47 Å, so it doesn't simply lie on the face as that was cut.", "Cl*, with the layer, moves an atom of the slab by about 1.8 Å, so it doesn't simply lie on the face as that was cut.", "On a rigid slab the saddle has no imaginary mode, so its lowest one is left out of the rates."]}, "run_times": ["a search for a fragment's layers with the learned potential PET-MAD (126 atoms): 2,509 s on 16 vCPUs (AMD EPYC).", "anneals by molecular dynamics, and relaxations with a learned potential, and not DFT (118 atoms): 99 s on one shared H100.", "relaxations with a learned potential, and not DFT (118 atoms): 2 s on one shared H100.", "rev-vdW-DF2 relaxation of a slab in our DFT code, 5 runs (118 atoms): 76 to 175 s each on 16 vCPUs (AMD EPYC, Intel Xeon).", "rev-vdW-DF2 single point on a slab in our DFT code, with a search for lower electronic states, 4 runs (118 to 123 atoms): 38 to 1,942 s each on 16 vCPUs (AMD EPYC, Intel Xeon).", "a search for a fragment's poses with the learned potential PET-MAD (113 atoms): 475 s on 16 vCPUs (AMD EPYC).", "a search for a step's saddles with the learned potential PET-MAD, 2 runs (113 to 123 atoms): 1,811 to 2,042 s each on 16 vCPUs (AMD EPYC).", "a search for a fragment's poses among spectators with the learned potential PET-MAD (123 atoms): 527 s on 16 vCPUs (AMD EPYC).", "rev-vdW-DF2 search for a saddle and its ends in our DFT code, with the learned potential PET-MAD choosing the steps (123 atoms): 936 s on 16 vCPUs (Intel Xeon).", "r²SCAN+rVV10 single point on a slab in our DFT code, with a search for lower electronic states (118 atoms): 235 s on 16 vCPUs (AMD EPYC).", "optB88-vdW single point on a slab in our DFT code, with a search for lower electronic states (118 atoms): 89 s on 16 vCPUs (AMD EPYC).", "RPBE single point on a slab in our DFT code, with a search for lower electronic states (118 atoms): 58 s on 16 vCPUs (AMD EPYC).", "r²SCAN+rVV10 single point on a slab in our DFT code, with a search for lower electronic states (123 atoms): 210 s on 32 vCPUs (AMD EPYC).", "optB88-vdW single point on a slab in our DFT code, with a search for lower electronic states (123 atoms): 304 s on 32 vCPUs (Intel Xeon).", "RPBE single point on a slab in our DFT code, with a search for lower electronic states (123 atoms): 190 s on 32 vCPUs (Intel Xeon).", "rev-vdW-DF2 force constants of an adsorbate by finite differences in our DFT code (123 atoms): 581 s on 16 vCPUs (AMD EPYC)."]}